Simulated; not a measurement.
{"series": "Loss of vtms from M(vtms)(CO)5 as a neutral molecule, in the gas", "what_changes": "the central atom, M", "about": "These values are gathered from the members' own records, and the series may have further members that aren't given here. A pair of members is compared in the methods that have both. The methods disagree on it if two put it in opposite orders, each by more than any stated margin, and it's otherwise too close to tell if one is within that margin. Signs are counted likewise. A percentage is null where the mean size is within the margin. Agreement between methods doesn't show that they're right.", "quantities": [{"quantity": "the reaction's enthalpy at 298 K, in kJ/mol", "methods_and_checks": ["Single points, in Gaussian bases, on PBE0-D3(BJ) structures, with shared vibrational and spin–orbit terms. CCSD(T) is in a triple-zeta basis, with MP2's correction to quadruple zeta. A member may never have been made. The check that follows covers only the members that are marked as within it. On 25 measured binding enthalpies of neutral ligands (mostly CO on transition metals, and amines and ethers on group 13), ωB97M-V is off by a mean of 13 kJ/mol (12%), and misses the marks that were set beforehand."], "members": [{"member": "Cr(vtms)(CO)5", "note": "It's within the check. The DFT code warned of Cr(vtms)(CO)5 in CCSD(T) (failed full ci check), so that method's value is less sure.", "ωB97M-V": 112.3, "PBE0-D3(BJ)": 116.2, "r²SCAN-D4": 121.4, "ωB97M(2)": 143.7, "CCSD(T)": 132.0}, {"member": "Mo(vtms)(CO)5", "note": "It's within the check.", "ωB97M-V": 123.7, "PBE0-D3(BJ)": 122.3, "r²SCAN-D4": 120.9, "ωB97M(2)": 136.3, "CCSD(T)": 131.2}, {"member": "W(vtms)(CO)5", "note": "It's within the check.", "ωB97M-V": 149.7, "PBE0-D3(BJ)": 147.0, "r²SCAN-D4": 141.8, "ωB97M(2)": 161.5, "CCSD(T)": 150.1}], "agreement": {"margin": 4.0, "all methods": {"on_each_member's_sign": {"agree": 3, "disagree": 0}, "on_each_pair's_order": {"agree": 2, "disagree": 1}}, "PBE0-D3(BJ) against ωB97M-V": {"on_each_member's_sign": {"agree": 3, "disagree": 0}, "on_each_pair's_order": {"agree": 3, "disagree": 0}, "mean_difference": -0.0667, "mean_absolute_difference_as_percent_of_the_mean_size": 2.1, "mean_absolute_difference_in_changes_between_members_as_percent_of_their_mean_size": 17.6}, "r²SCAN-D4 against ωB97M-V": {"on_each_member's_sign": {"agree": 3, "disagree": 0}, "on_each_pair's_order": {"agree": 2, "disagree": 0, "too_close_to_tell": 1}, "mean_difference": -0.533, "mean_absolute_difference_as_percent_of_the_mean_size": 5.1, "mean_absolute_difference_in_changes_between_members_as_percent_of_their_mean_size": 45.5}, "ωB97M(2) against ωB97M-V": {"on_each_member's_sign": {"agree": 3, "disagree": 0}, "on_each_pair's_order": {"agree": 2, "disagree": 1}, "mean_difference": 18.6, "mean_absolute_difference_as_percent_of_the_mean_size": 14.5, "mean_absolute_difference_in_changes_between_members_as_percent_of_their_mean_size": 52.4}, "CCSD(T) against ωB97M-V": {"on_each_member's_sign": {"agree": 3, "disagree": 0}, "on_each_pair's_order": {"agree": 2, "disagree": 0, "too_close_to_tell": 1}, "mean_difference": 9.2, "mean_absolute_difference_as_percent_of_the_mean_size": 7.2, "mean_absolute_difference_in_changes_between_members_as_percent_of_their_mean_size": 51.6}}}]}